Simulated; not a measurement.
{"formula": "Pb5ZrTi4O15", "space_group": "Cmm2", "property": "Seebeck coefficient against doping and temperature", "of": {"carriers": "electrons"}, "method": {"name": "Boltzmann equation at a constant relaxation time, on HSE06's bands with spin–orbit coupling, as our own script fitted them to its levels and r²SCAN's", "program": "The DFT code and BoltzTraP2 26.3.1", "known_error": "In our only tests with gaps over 1 eV in r²SCAN, on three oxides and TiCoSb, whose gaps reach 2.2 eV, it fell short of all 14 measured coefficients, typically by a third."}, "notes": ["BoltzTraP2 interpolated the bands from 296 k-points that symmetry leaves distinct, and misses further points near the edges by about 3 meV.", "Each mass is that of one parabolic band with as many electrons and the same conductivity or Seebeck coefficient.", "While one sign of carrier conducts, the coefficient depends on how the relaxation time changes with energy, and not on its length. The second set of values has scattering in proportion to the density of states, which in doped crystals missed measurements by more, nearly always falling short, and sometimes had the wrong sign.", "The highest power factor is sought among the dopings of 10¹⁷ to 10²¹ per cm³ that give the coefficient the carriers' own sign, and leave the Fermi level within 0.5 eV of the gap.", "Doping only moves the Fermi level in the static crystal's bands, which is crude at 10²¹ per cm³. Phonon drag and polarons are left out, and whether the crystal can be so doped or so heated isn't calculated.", "The remaining notes are on the crystal's structure and ground state.", "The gap in r²SCAN is typically 20 to 30% too narrow, by our tests."], "caution": "Some of these results are doubtful; see the notes after them.", "values": {"seebeck_coefficient_microvolt_per_K": null}, "structure": {"cell": {"a": 5.526, "b": 27.645, "c": 4.381}, "sites": [["Pb", "2a", 0, 0, 0], ["Pb", "4e", 0, 0.2004, -0.0056], ["Pb", "4e", 0, 0.3974, 0.9962], ["Zr", "2b", 0, 0.5, 0.4433], ["Ti", "4e", 0, 0.1025, 0.4478], ["Ti", "4e", 0, 0.2991, 0.4461], ["O", "2b", 0, 0.5, 0.8924], ["O", "4c", 0.25, 0.25, 0.3507], ["O", "4e", 0, 0.103, 0.8459], ["O", "4e", 0, 0.2997, 0.8443], ["O", "8f", 0.2403, 0.0529, 0.3517], ["O", "8f", 0.2484, 0.3485, 0.3477]], "relaxed_in": "r²SCAN", "starting_structure": "a calculated one from the Materials Project"}, "ground_state": {"method": "r²SCAN", "program": "dft", "energy_above_hull_meV_per_atom": 10, "magnetic_order": "none"}, "notes_on_the_results": {"notes": ["The fit to HSE06's levels misses by more than our check allows. So the figures are only a guide, and aren't counted as this crystal's values.", "The bands are r²SCAN's, corrected by a fit to HSE06's own levels at 60 k-points. Near the edges the fit misses a point that is left out of it by about 32 meV, on average.", "The bands have a gap of 3.17 eV, against a gap of 2.27 eV in r²SCAN with spin–orbit coupling.", "Within 0.3 eV of their bottom, the conduction bands have minima at the zone-boundary point k = (0, 0, 0.5) (one valley) and at the zone-boundary point k = (0, 0, 0.5) (one valley, 0.21 eV higher). Here k is in the reciprocal axes of the conventional cell. Near the conduction band's bottom the fit misses one of HSE06's own levels by 132 meV, so a valley there may be only the fit's, and the electrons' masses and coefficients may be well off. Valleys with a barrier of under 15 meV between them count as one.", "The values without an axis are for grains of all orientations side by side. It can conduct under 5% as well along c as it does at best, so the coefficient there is of little use."]}, "run_times": {"this_property": ["r²SCAN+SOC single point with band energies, 10 runs (25 atoms, 30 k-points): from 25 s (bands at 6 k-points) to 83 s (bands at 50 k-points) on 16 vCPUs (AMD EPYC), summing to 9.8 min.", "Gaussian-process model of a hybrid's correction to the bands, 5 runs: 2 to 4 s each on 4 vCPUs (AMD EPYC), summing to 16 s.", "HSE06+SOC single point with band energies, 8 runs (25 atoms, 12 k-points, light settings): from 1.7 min (bands at 6 k-points) to 2.5 min (bands at 9 k-points) on 32 vCPUs (AMD EPYC), summing to 15 min.", "BoltzTraP2, band interpolation and Boltzmann transport (25 atoms, 28 bands, 296 irreducible k-points): 13 s on 4 vCPUs (AMD EPYC).", "BoltzTraP2, band interpolation and search for valleys (25 atoms, 28 bands, 296 irreducible k-points): 8 s on 4 vCPUs (AMD EPYC).", "Together these used 11 vCPU-hours."]}}